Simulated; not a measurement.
{"formula": "KUSi2O7", "space_group": "P4/mbm", "property": "electric field gradients and quadrupole couplings", "method": {"name": "r²SCAN+U (U = 1 eV on uranium)", "program": "dft", "known_error": "In our tests on 74 crystals, none a known magnet or with a U, 83 quadrupole couplings lay typically 10% from the measured ones, but small ones can be far off, and in four salts with nearly degenerate d orbitals Fe's Mössbauer splittings were mostly 1.6 to 3 times too large."}, "notes": ["The gradients are for atoms at rest. Vzz is the tensor's principal value of largest size. A coupling is the size of eQVzz/h, for the isotope's tabulated quadrupole moment Q (Stone, IAEA, INDC(NDS)-0833, 2021). A site's number counts its element's sites in the structure's order.", "Spin–orbit coupling is left out, which can move the gradients at and beside U. In our tests it moved some heavy elements' by next to nothing, and Bi's in Bi₂Se₃ by over half.", "The gradients are those of the magnetic state, whose order, uneven filling of the orbitals or slight distortion can give a site a gradient or an asymmetry that the structure's symmetry forbids. Where it makes a site's atoms differ, the largest is given. An NQR line leaves out the hyperfine field of that order, which would split it.", "The remaining notes are on the crystal's structure and ground state.", "The ground state's moments on uranium are the spins alone, without the orbital moments that spin–orbit coupling brings. The real moments on uranium, and their order, may be quite different, or they may vanish.", "In our tests on UO₂, CeO₂ and CeF₃, the gap in r²SCAN+U was about 1 to 3 eV too narrow (against the measured gaps in Chen and Kaltsoyannis, J. Phys. Chem. C 126, 11426, 2022; Lukens et al., Chemical Science, 2023; and Itoh et al., Journal of Luminescence, 2009).", "With spin–orbit coupling a gap in r²SCAN+U is usually too narrow, so it needn't be nearer the real one than the gap without.", "r²SCAN+U can choose the wrong magnetic order, or give one to a crystal that really has none."], "caution": "The crystal's structure or ground state is in some doubt; see the notes after the results.", "values": {"sites": {"K": {"Vzz_1e21_V_per_m2": -0.41, "asymmetry": 0.37, "Vzz_axis": "along c", "isotope": "39K", "quadrupole_coupling_size_MHz": 0.599, "highest_NQR_line_MHz": 0.306}, "U": {"Vzz_1e21_V_per_m2": null}, "Si": {"Vzz_1e21_V_per_m2": 1.69, "asymmetry": 0.69}, "O1": {"Vzz_1e21_V_per_m2": 3.13, "asymmetry": 0.0, "isotope": "17O", "quadrupole_coupling_size_MHz": 1.94, "highest_NQR_line_MHz": 0.581}, "O2": {"Vzz_1e21_V_per_m2": 2.49, "asymmetry": 0.0, "isotope": "17O", "quadrupole_coupling_size_MHz": 1.54, "highest_NQR_line_MHz": 0.462}, "O3": {"Vzz_1e21_V_per_m2": 8.28, "asymmetry": 0.27, "isotope": "17O", "quadrupole_coupling_size_MHz": 5.12, "highest_NQR_line_MHz": 1.52}, "O4": {"Vzz_1e21_V_per_m2": 9.83, "asymmetry": 0.01, "isotope": "17O", "quadrupole_coupling_size_MHz": 6.08, "highest_NQR_line_MHz": 1.83}, "O5": {"Vzz_1e21_V_per_m2": 4.99, "asymmetry": 0.01, "isotope": "17O", "quadrupole_coupling_size_MHz": 3.09, "highest_NQR_line_MHz": 0.927}}}, "structure": {"cell": {"a": 9.192, "c": 8.293}, "sites": [["K", "4g", 0.1801, 0.6801, 0], ["U", "4e", 0, 0, 0.2503], ["Si", "8k", 0.3804, 0.8804, 0.3054], ["O", "2a", 0, 0, 0], ["O", "2b", 0, 0, 0.5], ["O", "4f", 0, 0.5, 0.243], ["O", "4h", 0.3785, 0.8785, 0.5], ["O", "16l", 0.0728, 0.2249, 0.2319]], "relaxed_in": "r²SCAN+U (U = 1 eV on uranium)", "starting_structure": "a measured one from the Crystallography Open Database"}, "ground_state": {"method": "r²SCAN+U", "program": "dft", "energy_above_hull_meV_per_atom": 0, "magnetic_order": "antiferromagnetic"}, "notes_on_the_results": {"notes": ["In 10²¹ V/m², Vzz comes out as +3.67 (asymmetry 0.00) at U. That isn't given as a value, since the f shell may be partly filled, and this calculation can't be relied on for which of its orbitals are filled.", "The remaining notes are on the crystal's structure and ground state.", "The electrons with a U may settle in several states, and this is the lowest that a search found in this cell.", "The ground state's band edges weren't searched for again with spin–orbit coupling, so its gap with that may be too wide."]}, "run_times": {"this_property": ["r²SCAN+U single point with electric field gradients (44 atoms, 54 k-points, spin-polarised): 79 s on 16 vCPUs (AMD EPYC)."]}}